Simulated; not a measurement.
{"material": "amorphous Ga₇Te₇₅Se₁₈", "family": "infrared chalcogenide glasses", "design": {"base": "Te", "second": "Se", "second_percent": 18, "third": "Ga", "third_percent": 7, "fourth": null, "fourth_percent": 0}, "nominal_atomic_percent": {"Ga": 7.0, "Se": 18.0, "Te": 75.0}, "method": "One cell of this glass, which learned potentials quenched from the melt and DFT then relaxed. One cell's values scatter about the glass's. The melts were cooled under a load, which was chosen to bring six trial glasses near their measured densities. So fast a quench leaves more disorder than a real glass has, and the composition may really crystallise or unmix. VASP then calculated the cells in r²SCAN+rVV10 at one k-point, without spin. A cell counts as relaxed if no force is over 0.15 eV/Å. A learned potential proposes how the ions follow a strain or a field, and directions in which it slides are pinned. That can leave one cell's modulus a fifth too high. The moduli are Voigt's averages, an upper bound. Neighbours are counted within 0.4 Å of the sum of their covalent radii but not across four-membered rings, and their means are over the atoms. The mean bond length averages each kind of bond's median. The formation energy is from the elements' crystals and molecules, whose runs had their own cutoff and k-meshes, with no correction. The electrons' responses are plain r²SCAN's. The spectrum is of independent electrons on a finer mesh, with the empty bands raised by HSE06's shift. Tauc's line is fitted where α is 100,000 to 400,000 per cm. The index is at 1550 nm, from that spectrum alone. The index leaves out the defects' absorption, below the Tauc gap or under 0.25 eV in r²SCAN. A nearly gapless cell's index can be a fifth from the others'.", "check_against_measurements": {"summary": "Against measurements on chalcogenide films and glasses, this method's mean error, and its root-mean-square error in a change, were: density 3% low and 4% (32 cases, and 1 with no value); Young's modulus 14% low and 20% (32 cases); index 7% high and 11% (18 cases); dielectric constant κ 4% high and 24% (8 cases, and 2 with no value); Tauc gap 22% low and 29% (27 cases). Over amorphous materials of all sorts, they were 1% high and 2% for 50 bond lengths, and 1% high and 13% for 53 coordination numbers. Between like materials the Tauc gap did no better than predicting no change. There were too few cases to judge dielectric constant κ. No formation energy or thermal conductivity was compared.", "properties": {"density": {"bar": "met", "least_change_taken_as_resolved": "10%"}, "Young's modulus": {"bar": "missed, with an error in a change of 20%, against a bar of 13% and 44% for predicting no change", "least_change_taken_as_resolved": "22%"}, "refractive index": {"bar": "missed, with an error in a change of 11%, against a bar of 3.5% and 22% for predicting no change", "least_change_taken_as_resolved": "13%"}, "mean bond length": {"bar": "missed, with an error in a change of 2.7% among films, against a bar of 2% and 22% for predicting no change", "least_change_taken_as_resolved": "4%"}, "mean coordination number": {"bar": "missed, with an error in a change of 13% (15% among films), against a bar of 10% and 69% for predicting no change", "least_change_taken_as_resolved": "17%"}}, "failed": {"Tauc gap, between like materials": "an error in a change of 29%, against a bar of 9% and 24% for predicting no change"}}, "atoms_in_the_cell": {"Ga": 6, "Se": 18, "Te": 74}, "density_g_per_cm3": 5.467, "mean_coordination": 2.306, "mean_bond_length_angstrom": 2.723, "formation_energy_ev_per_atom": 0.031, "failures": ["It gave no elastic constants. The learned potential, which proposes the ions' moves, kept sliding into other minima."], "structure_from_the_learned_potential": {"cubic_cell_side_angstrom": 14.998, "positions_angstrom": {"Ga": [[7.451, 13.325, 4.92], [4.605, 11.758, 3.617], [1.96, 8.84, 3.586], [4.102, 7.33, 10.693], [7.996, 13.079, 11.766], [4.798, 8.518, 5.517]], "Se": [[2.682, 7.371, 5.351], [1.939, 13.251, 0.194], [4.711, 10.939, 5.864], [4.769, 0.11, 1.707], [5.694, 13.048, 11.136], [9.027, 0.24, 11.506], [0.809, 4.069, 12.291], [13.75, 4.148, 7.523], [10.188, 7.396, 11.09], [7.742, 11.7, 6.698], [4.184, 8.526, 12.813], [2.053, 6.185, 10.288], [3.656, 10.015, 2.288], [1.289, 7.422, 1.727], [9.146, 3.561, 6.596], [6.755, 12.467, 2.773], [6.114, 7.645, 7.342], [7.849, 12.793, 14.193]], "Te": [[7.508, 5.883, 3.943], [5.113, 14.063, 13.387], [3.969, 11.878, 14.639], [13.175, 8.695, 14.653], [4.631, 6.708, 14.488], [13.732, 5.589, 5.308], [7.493, 2.807, 8.631], [1.407, 1.977, 9.297], [6.78, 3.802, 1.628], [7.799, 1.354, 13.513], [2.257, 12.478, 6.562], [9.109, 3.695, 12.842], [1.254, 4.126, 3.441], [2.505, 2.855, 5.557], [10.717, 11.867, 1.916], [10.732, 6.18, 1.751], [9.822, 5.799, 7.483], [13.566, 11.833, 8.32], [11.327, 14.289, 13.489], [0.126, 14.058, 7.759], [13.45, 13.642, 0.214], [7.105, 9.565, 11.772], [9.175, 0.282, 1.944], [0.068, 12.04, 13.495], [10.652, 8.23, 3.677], [13.544, 6.89, 2.209], [1.509, 9.969, 9.053], [2.063, 12.824, 10.565], [0.777, 9.668, 0.315], [4.016, 2.92, 8.726], [10.513, 7.048, 13.745], [5.425, 1.894, 10.837], [5.576, 14.906, 6.034], [12.741, 2.185, 10.497], [5.813, 7.975, 3.104], [9.339, 11.024, 10.933], [12.527, 13.006, 10.69], [10.246, 11.601, 14.09], [5.159, 4.253, 12.588], [7.652, 0.142, 8.062], [11.645, 10.37, 5.696], [8.344, 7.766, 5.945], [4.223, 9.392, 9.081], [13.713, 0.903, 5.794], [6.225, 5.842, 10.641], [0.612, 8.166, 11.182], [12.732, 2.14, 1.867], [14.155, 4.375, 0.652], [13.559, 5.871, 9.413], [7.617, 6.887, 14.59], [10.187, 12.12, 7.287], [11.034, 5.096, 10.421], [12.084, 2.928, 4.399], [1.924, 0.5, 11.514], [14.372, 6.11, 13.194], [14.958, 2.189, 13.845], [3.435, 14.134, 3.737], [0.04, 10.321, 4.65], [12.749, 13.801, 4.214], [13.173, 10.192, 12.149], [9.501, 3.035, 1.814], [14.976, 7.821, 6.697], [11.732, 2.565, 13.123], [7.42, 9.672, 14.529], [3.182, 3.893, 1.441], [6.298, 2.278, 4.032], [4.934, 4.268, 5.297], [11.421, 0.166, 9.235], [2.765, 1.297, 0.553], [9.519, 14.922, 4.676], [12.372, 8.463, 7.759], [0.062, 12.729, 3.106], [8.686, 10.19, 2.853], [3.926, 13.496, 8.563]]}}, "structure_relaxed_by_dft": {"cubic_cell_side_angstrom": 15.076, "positions_angstrom": {"Ga": [[7.584, 13.321, 4.926], [4.695, 11.783, 3.611], [2.089, 8.829, 3.556], [4.087, 7.325, 10.828], [7.948, 13.236, 11.866], [4.921, 8.532, 5.566]], "Se": [[2.8, 7.409, 5.371], [1.774, 13.67, 14.924], [4.887, 10.975, 5.887], [4.766, 0.324, 2.124], [5.608, 13.286, 11.319], [8.947, 0.36, 11.601], [0.73, 4.064, 12.431], [13.74, 4.027, 7.543], [10.598, 7.658, 11.174], [7.948, 11.718, 6.693], [4.04, 8.496, 12.962], [2.067, 6.18, 10.293], [3.81, 10.003, 2.275], [1.283, 7.532, 1.66], [9.317, 3.632, 6.9], [6.832, 12.5, 2.767], [6.187, 7.683, 7.428], [7.829, 12.877, 14.279]], "Te": [[7.635, 5.826, 4.068], [5.232, 14.394, 13.574], [3.914, 12.323, 14.848], [13.266, 8.827, 14.712], [4.698, 6.672, 14.577], [13.761, 5.33, 5.283], [7.33, 2.994, 8.619], [1.04, 1.85, 9.52], [6.878, 3.86, 1.653], [7.767, 1.588, 13.534], [2.435, 12.268, 6.607], [9.304, 3.893, 13.057], [1.23, 4.311, 3.446], [2.458, 2.827, 5.507], [10.808, 11.836, 1.759], [10.778, 6.212, 1.68], [9.774, 5.891, 7.897], [13.583, 11.821, 8.479], [11.257, 14.217, 13.567], [0.278, 13.89, 7.955], [13.478, 13.601, 0.03], [7.015, 9.686, 11.721], [8.937, 0.325, 1.903], [0.04, 12.059, 13.342], [10.717, 8.232, 3.627], [13.601, 6.988, 2.257], [1.472, 10.0, 9.173], [2.116, 12.758, 10.547], [0.889, 9.811, 0.212], [3.533, 2.951, 8.703], [10.673, 7.226, 13.814], [5.111, 1.918, 10.675], [5.667, 14.942, 6.036], [12.847, 2.283, 10.844], [5.987, 7.982, 3.185], [9.206, 11.189, 10.851], [12.498, 13.227, 10.74], [10.163, 11.541, 14.105], [4.98, 4.186, 12.494], [7.659, 0.364, 8.04], [11.841, 10.611, 5.489], [8.437, 7.694, 6.079], [4.18, 9.429, 9.18], [13.876, 0.462, 6.036], [6.205, 5.838, 10.688], [0.602, 8.1, 11.218], [12.716, 1.957, 2.131], [14.123, 4.478, 0.751], [13.778, 5.975, 9.25], [7.567, 6.946, 14.598], [10.371, 12.317, 7.197], [11.398, 5.283, 10.61], [12.163, 2.9, 4.608], [1.646, 0.384, 11.699], [14.313, 6.027, 13.402], [0.186, 2.225, 14.121], [3.357, 14.113, 3.83], [0.191, 10.307, 4.66], [13.28, 13.845, 3.935], [13.222, 10.152, 12.184], [9.625, 3.016, 2.019], [0.044, 7.847, 6.594], [11.696, 2.539, 13.402], [7.337, 9.747, 14.485], [3.186, 4.109, 1.419], [6.482, 2.238, 4.016], [4.891, 4.159, 5.249], [11.512, 0.376, 9.376], [2.705, 1.464, 0.732], [9.782, 14.671, 4.491], [12.483, 8.615, 7.403], [0.292, 12.449, 2.763], [8.762, 10.184, 2.8], [4.044, 13.553, 8.529]]}}, "run_times": ["melt and quench on a learned NEP in LAMMPS, and an anneal on PET-MAD-S 1.6, 6 runs (98 to 102 atoms): 609 to 821 s each on 4 vCPUs (Intel Xeon).", "r²SCAN+rVV10 relaxation in VASP, 6 runs (98 to 102 atoms): 1,202 to 2,965 s each on 16 vCPUs (AMD EPYC, Intel Xeon).", "r²SCAN response to a field in VASP, with no result, 3 runs: 128 to 220 s each on 16 vCPUs (AMD EPYC).", "r²SCAN+rVV10 elastic constants in VASP, 4 runs (98 to 102 atoms): 1,267 to 1,868 s each on 16 vCPUs (AMD EPYC).", "HSE06 levels in VASP, 4 runs (98 to 102 atoms): 234 to 410 s each on 16 vCPUs (AMD EPYC).", "r²SCAN optical spectrum in VASP, 4 runs (98 to 102 atoms): 587 to 861 s each on 16 vCPUs (AMD EPYC, Intel Xeon).", "r²SCAN response to a field in VASP (98 atoms): 9,289 s on 16 vCPUs (AMD EPYC).", "r²SCAN+rVV10 elastic constants in VASP, with no result, 2 runs: 343 to 347 s each on 16 vCPUs (AMD EPYC)."]}